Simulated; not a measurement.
{"formula": "Si3N4", "space_group": "P31c", "property": "a dopant's or impurity's charge states, levels and formation energy", "of": {"defect": "interstitial Ag"}, "series": ["Guests between the atoms in Si3N4 (P31c)", "Ag between the atoms in different crystals"], "results": {"r²SCAN": {"method": {"name": "r²SCAN supercell at one k-point, searched from several starting structures in PBEsol, corrected for its size, and set against HSE06's band edges, with the energies of the states that are stable or nearly so from a larger supercell of 168 atoms", "program": "VASP 6.6.1 for the supercells and the alignment of the band edges, and our DFT code for the host's permittivities, gap in HSE06 and competing phases, with our own scripts for the search, the relaxations and the size correction", "known_error": "As it's run here, against 10 measured levels of interstitials (all in Si or Ge), this method was 0.08 eV off on average, or 7% of the gap (18% at worst), where guessing mid-gap is 27% off. Any that it didn't find in the gap (2) count as at its edge. That passed our mark. As it's run here, against 33 measured levels of 4d and 5d metals on a site (21 in Si or Ge), this method was 0.18 eV off on average, or 14% of the gap (35% at worst), and mostly too high, where guessing mid-gap is 26% off. Any that it didn't find in the gap (5) count as at its edge. That passed our mark. The tests of the method as it's run here weren't blind: the calculation, and our rules for which values count, were refined after results on those cases had been seen, though nothing was fitted to them. Formation energies were checked only for 8 interstitial 3d metals in Si, and were 0.43 eV (16%) from measured ones on average, and mostly too low.", "formation_energies": "They are VASP's, all lowered by 0.04 eV, which is our DFT code's difference from it on single points at a charge of +1, each with its own elements. That is because VASP's PAW files here are lighter."}, "values": {"host_band_gap_in_HSE06_eV": 6.13, "stable_charges": null, "transition_levels": [{"charges": "+1/0", "above_valence_band_eV": 4.89, "below_conduction_band_eV": 1.24}, {"charges": "0/-1", "above_valence_band_eV": 5.01, "below_conduction_band_eV": 1.12}, {"charges": "-1/-3", "above_valence_band_eV": null, "below_conduction_band_eV": null}, {"charges": "-3/-4", "above_valence_band_eV": null, "below_conduction_band_eV": null}], "formation_energy_with_fermi_level_at_valence_band_top_eV": {"+1": -0.48, "0": 4.41, "-1": 9.42, "-2": 15.41, "-3": null, "-4": 26.72, "-5": 32.97}, "formation_energy_with_fermi_level_in_mid_gap_eV": 2.58, "growth_for_these_energies": {"favours_the_defect": "most", "chemical_potentials_from_elements_at_0_K_eV": {"Ag": 0.0}, "in_equilibrium_with": ["elemental Ag"]}, "unpaired_electrons": {"+1": 0, "0": 1, "-1": 0, "-3": 0, "-4": 1}, "capture_of_a_carrier": {"charge_before": 0, "captures": "hole", "zero_phonon_line_eV": 4.89, "relaxation_energy_eV": 0.86, "mean_phonon_energy_meV": 75, "huang_rhys_factor": 11.5, "classical_barrier_to_nonradiative_capture_eV": 4.74, "emission_peak_if_radiative_eV": 4.03, "emission_width_at_300_K_eV": 0.63}}, "bader_charges": {"method": "Bader's partition of r²SCAN's density in our DFT code, on VASP's structures and spins, in units of e. They are usually much smaller than formal charges.", "by_the_cell's_charge": {"+1": {"guest": 0.56, "nearest_neighbours": [{"element": "N", "count": 7, "mean_charge": -2.37, "in_the_perfect_crystal": -2.41}]}, "0": {"guest": 0.07, "nearest_neighbours": [{"element": "Si", "count": 3, "mean_charge": 3.19, "in_the_perfect_crystal": 3.21}, {"element": "N", "count": 7, "mean_charge": -2.4, "in_the_perfect_crystal": -2.41}]}, "−1": {"guest": -0.27, "nearest_neighbours": [{"element": "Si", "count": 4, "mean_charge": 3.09, "in_the_perfect_crystal": 3.21}, {"element": "N", "count": 7, "mean_charge": -2.41, "in_the_perfect_crystal": -2.41}]}, "−4": {"guest": 0.06, "nearest_neighbours": [{"element": "Si", "count": 4, "mean_charge": 2.39, "in_the_perfect_crystal": 3.21}, {"element": "N", "count": 6, "mean_charge": -2.4, "in_the_perfect_crystal": -2.41}]}}}, "second_code": {"method": "Our DFT code repeated the stable states in r²SCAN as single points on VASP's structures and spins, with its own PAW files and its own energies of the elements. It then searched each for a lower electronic state, with the spin free and the atoms held. The structures, the band edges, any change in a larger supercell and any hydrogen-like estimate are taken from the first calculation, so those aren't checked.", "levels_above_valence_band": {"(+1/0)": {"VASP_eV": 4.89, "dft_eV": 4.9, "difference_as_percent_of_the_gap": 0.2}, "(0/−1)": {"VASP_eV": 5.01, "dft_eV": 5.0, "difference_as_percent_of_the_gap": -0.1}}, "formation_energy_from_the_elements_in_mid_gap": {"VASP_eV": 2.62, "dft_eV": 2.58, "difference_as_percent": -1.4}, "search_by_charge": {"+1": "It found no state more than 0.05 eV lower.", "0": "It found no state more than 0.05 eV lower.", "−1": "It found no state more than 0.05 eV lower.", "−4": "It found no state more than 0.05 eV lower."}}, "g0w0": {"method": "Our DFT code ran G₀W₀ from r²SCAN, without spin–orbit coupling, on the host's own cell, with a k-mesh of 3×2×2, and on the defect's closed shells, with the supercell's 84 sites and one k-point. A closed shell's quasiparticle gives the level with the atoms held, and our own code corrects that for the cell's size, taking its charge as a point. VASP's energy of the relaxation that follows is added where an electron leaves, and subtracted where one arrives. A level that takes several electrons at once is the mean of its steps. These levels weren't converged in the cell's size or checked against measurements, and a d or f level can depend strongly on the functional from which G₀W₀ starts.", "host's_gap_eV": 6.94, "levels": {"(+1/0)": {"r²SCAN's_level_as_percent_of_HSE06's_gap": 80, "G₀W₀'s_level_above_its_valence_band_eV": 5.21, "as_percent_of_its_gap": 75, "steps": [{"from_charge": 1, "to_charge": 0, "G₀W₀'s_level_with_the_atoms_held_eV": 5.95, "r²SCAN's_relaxation_energy_eV": 0.75, "change_in_a_larger_supercell_eV": 0.01}]}, "(0/−1)": {"r²SCAN's_level_as_percent_of_HSE06's_gap": 82, "G₀W₀'s_level_above_its_valence_band_eV": 5.26, "as_percent_of_its_gap": 76, "steps": [{"from_charge": -1, "to_charge": 0, "G₀W₀'s_level_with_the_atoms_held_eV": 4.27, "r²SCAN's_relaxation_energy_eV": 0.95, "change_in_a_larger_supercell_eV": 0.04}]}}}}, "HSE06": {"method": {"name": "HSE06 supercell at one k-point, with the atoms relaxed from where r²SCAN left them after a search in PBEsol, and corrected for its size, with r²SCAN's changes of energy in a larger supercell of 168 atoms", "program": "Our DFT code, after the semilocal runs in VASP 6.6.1, with our own scripts for the search, the relaxations and the size correction", "known_error": "As it's run here, against 9 measured levels of interstitials (all in Si or Ge), this method was 0.13 eV off on average, or 12% of the gap (28% at worst), where guessing mid-gap is 26% off. Any that it didn't find in the gap (2) count as at its edge. That missed our pass mark, since it lacked over a fifth of the levels. It gave no value for 1 more. As it's run here, against 33 measured levels of 4d and 5d metals on a site (21 in Si or Ge), this method was 0.12 eV off on average, or 10% of the gap (32% at worst), and mostly too high, where guessing mid-gap is 26% off. Any that it didn't find in the gap (6) count as at its edge. That passed our mark. The tests of the method as it's run here weren't blind: the calculation, and our rules for which values count, were refined after results on those cases had been seen, though nothing was fitted to them."}, "values": {"host_band_gap_eV": 6.13, "stable_charges": null, "transition_levels": [{"charges": "+1/0", "above_valence_band_eV": 4.89, "below_conduction_band_eV": 1.25}, {"charges": "0/-1", "above_valence_band_eV": 4.94, "below_conduction_band_eV": 1.19}, {"charges": "-1/-4", "above_valence_band_eV": null, "below_conduction_band_eV": null}], "capture_of_a_carrier": {"charge_before": 0, "captures": "hole", "zero_phonon_line_eV": 4.89, "relaxation_energy_eV": 0.84, "mean_phonon_energy_meV": 75, "huang_rhys_factor": 11.3, "classical_barrier_to_nonradiative_capture_eV": 4.84, "emission_peak_if_radiative_eV": 4.04, "emission_width_at_300_K_eV": 0.63}}}, "DD-RSH-CAM": {"method": {"name": "DD-RSH-CAM supercell at one k-point, with the atoms relaxed from where r²SCAN left them after a search in PBEsol, and corrected for its size, with r²SCAN's changes of energy in a larger supercell of 168 atoms", "program": "Our DFT code, after the semilocal runs in VASP 6.6.1, with our own scripts for the search, the relaxations and the size correction", "known_error": "As it's run here, against 9 measured levels of interstitials (all in Si or Ge), this method was 0.23 eV off on average, or 20% of the gap (54% at worst), and mostly too high, where guessing mid-gap is 26% off. Any that it didn't find in the gap (2) count as at its edge. That missed our pass mark, since it lacked over a fifth of the levels. It gave no value for 1 more. As it's run here, against 31 measured levels of 4d and 5d metals on a site (21 in Si or Ge), this method was 0.17 eV off on average, or 13% of the gap (32% at worst), and mostly too high, where guessing mid-gap is 25% off. Any that it didn't find in the gap (6) count as at its edge. That passed our mark. It gave no value for 2 more. The tests of the method as it's run here weren't blind: the calculation, and our rules for which values count, were refined after results on those cases had been seen, though nothing was fitted to them."}, "values": {"host_band_gap_eV": 7.26, "stable_charges": null, "transition_levels": [{"charges": "+1/0", "above_valence_band_eV": 5.7, "below_conduction_band_eV": 1.56}, {"charges": "0/-1", "above_valence_band_eV": 5.77, "below_conduction_band_eV": 1.49}, {"charges": "-1/-4", "above_valence_band_eV": null, "below_conduction_band_eV": null}, {"charges": "-4/-5", "above_valence_band_eV": 6.97, "below_conduction_band_eV": 0.29}], "capture_of_a_carrier": {"charge_before": 0, "captures": "hole", "zero_phonon_line_eV": 5.7, "relaxation_energy_eV": 0.8, "mean_phonon_energy_meV": 76, "huang_rhys_factor": 10.5, "classical_barrier_to_nonradiative_capture_eV": 7.49, "emission_peak_if_radiative_eV": 4.9, "emission_width_at_300_K_eV": 0.61}}}}, "agreement": "This defect has no settled list of stable charges in r²SCAN, HSE06 or DD-RSH-CAM, so the functionals aren't compared on those, or on whether it has donor or acceptor levels. Of the levels that can be compared, (0/−1) differs most: r²SCAN, HSE06 and DD-RSH-CAM put it 82%, 81% and 79% of the way up their gaps, and differ by 3% of the gap. Levels that aren't settled in r²SCAN, HSE06 and DD-RSH-CAM are left out of this comparison, and may differ more. These results aren't independent: the hybrids start from r²SCAN's structures and spins, or from each other's, and try no other charge, and r²SCAN takes HSE06's band edges.", "formation_energy_from_the_elements_in_mid_gap": {"about": "The guest comes from its element at 0 K, and any atom that it replaces returns to its own, so no compound limits their chemical potentials. The Fermi level is in the middle of HSE06's gap, and each method has its own lowest charge there. The elements have r²SCAN's structures and magnetic orders in each method, but for weak moments and moves worth under 0.05 eV, and any change that r²SCAN found in a larger supercell is added in each. Unless it's noted otherwise, the r²SCAN and rev-vdW-DF2 values are VASP's, shifted by our DFT code's difference from it on single points in r²SCAN. The HSE06 value comes from the same code and supercells as its levels, with no dispersion forces. The rev-vdW-DF2 value comes from single points in VASP on r²SCAN's structures and spins, at each charge within 0.5 eV of the lowest in r²SCAN. HSE06's and rev-vdW-DF2's formation energies haven't been checked against measurements.", "r²SCAN": {"program": "VASP, shifted towards our DFT code", "charge": 1, "energy_eV": 2.58}, "HSE06": {"program": "our DFT code", "charge": 1, "energy_eV": 2.64, "by_charge_with_fermi_level_at_valence_band_top_eV": {"+1": -0.43, "0": 4.46, "−1": 9.4}}, "rev-vdW-DF2": {"program": "VASP, shifted towards our DFT code", "charge": 1, "energy_eV": 2.52}, "agreement": {"on_the_sign": "they agree", "spread_eV": 0.12, "spread_as_percent_of_the_mean_size": 5}}, "explaining_quantities": {"about": "These are for the first supercell, and the charges that came out stable, except those whose energy is only an estimate. Each functional relaxes from the last one's structure, and stops once it's predicted to gain under 8 meV more (16 in r²SCAN, after its first step), so distances may be a few hundredths of an Å off its own minimum, or still the last one's. One k-point can split bonds that should be equal, by as much as 6% for a soft centre in a narrow gap, and so a splitting of that size doesn't show a real distortion. A guest's move off its site may be false too. Orbitals are Kohn–Sham ones at the supercell's one k-point, which misses the band edges, and count from that functional's own valence-band top with no correction for the cell's charge, so they aren't transition levels. The nearest atoms needn't all be bonded.", "host_band_edges_on_r²SCAN's_structure_with_the_mean_potentials_aligned": {"r²SCAN": {"valence_band_top_eV": 0.0, "conduction_band_bottom_eV": 5.33}, "HSE06": {"valence_band_top_eV": -0.71, "conduction_band_bottom_eV": 5.42}}, "host_static_permittivity_in_r²SCAN_principal_values": [7.6, 7.8, 7.8], "r²SCAN": {"moments_and_shares": "within VASP's atomic spheres", "by_charge": {"+1": {"is_settled": false, "no_atom_moved_in_this_functional": true, "nearest_atoms_Å": {"N": [2.31, 2.6, 2.6, 2.6, 2.68, 2.68, 2.68], "Si": [2.85, 2.85, 2.85]}, "largest_move_of_a_host_atom_Å": 0.04, "the_cell's_moment_μB": 0, "highest_filled_orbital": {"eV": -0.14, "percent_on_the_guest": 3}, "lowest_empty_orbital": {"eV": 4.78, "percent_on_the_guest": 54}}, "0": {"is_settled": false, "no_atom_moved_in_this_functional": true, "nearest_atoms_Å": {"N": [2.41, 2.74, 2.74, 2.74, 2.75, 2.75, 2.75], "Si": [2.8, 2.8, 2.8]}, "largest_move_of_a_host_atom_Å": 0.12, "the_cell's_moment_μB": 1, "moment_on_the_guest_μB": 0.31, "highest_filled_orbital": {"eV": 3.95, "percent_on_the_guest": 55}, "lowest_empty_orbital": {"eV": 4.58, "percent_on_the_guest": 54}}, "-1": {"is_settled": false, "nearest_atoms_Å": {"Si": [2.51, 2.79, 2.86, 3.06], "N": [2.53, 2.73, 2.73, 2.77, 2.79, 2.91, 2.93, 3.08]}, "largest_move_of_a_host_atom_Å": 0.35, "the_cell's_moment_μB": 0, "highest_filled_orbital": {"eV": 3.51, "percent_on_the_guest": 48}, "lowest_empty_orbital": {"eV": 5.39, "percent_on_the_guest": 19}}, "-4": {"is_settled": false, "nearest_atoms_Å": {"N": [2.48, 2.65, 2.74, 2.75, 2.8, 2.91], "Si": [2.54, 2.87, 2.89, 2.99, 3.06, 3.07]}, "largest_move_of_a_host_atom_Å": 1.63, "the_cell's_moment_μB": 1, "moment_on_the_guest_μB": 0.11, "highest_filled_orbital": {"eV": 3.21, "percent_on_the_guest": 32}, "lowest_empty_orbital": {"eV": 4.19, "percent_on_the_guest": 32}}}}, "HSE06": {"moments_and_shares": "Hirshfeld's and Voronoi's, in our DFT code", "by_charge": {"+1": {"is_settled": false, "nearest_atoms_Å": {"N": [2.32, 2.61, 2.61, 2.61, 2.68, 2.68, 2.68], "Si": [2.86, 2.86, 2.86]}, "largest_move_of_a_host_atom_Å": 0.05, "the_cell's_moment_μB": 0, "highest_filled_orbital": {"eV": -0.14, "percent_on_the_guest": 1}, "lowest_empty_orbital": {"eV": 5.72, "percent_on_the_guest": 31}}, "0": {"is_settled": false, "nearest_atoms_Å": {"N": [2.41, 2.74, 2.74, 2.74, 2.76, 2.76, 2.76], "Si": [2.81, 2.81, 2.81]}, "largest_move_of_a_host_atom_Å": 0.12, "the_cell's_moment_μB": 1, "moment_on_the_guest_μB": 0.37, "highest_filled_orbital": {"eV": 4.42, "percent_on_the_guest": 39}, "lowest_empty_orbital": {"eV": 5.55, "percent_on_the_guest": 34}}, "-1": {"is_settled": false, "nearest_atoms_Å": {"Si": [2.51, 2.8, 2.85, 3.07], "N": [2.52, 2.7, 2.71, 2.77, 2.79, 2.95, 2.97, 3.07]}, "largest_move_of_a_host_atom_Å": 0.38, "the_cell's_moment_μB": 0, "highest_filled_orbital": {"eV": 3.72, "percent_on_the_guest": 32}, "lowest_empty_orbital": {"eV": 6.17, "percent_on_the_guest": 10}}, "-4": {"is_settled": false, "nearest_atoms_Å": {"N": [2.46, 2.65, 2.73, 2.73, 2.8, 2.89, 3.07], "Si": [2.56, 2.87, 2.92, 2.99, 3.04]}, "largest_move_of_a_host_atom_Å": 1.62, "the_cell's_moment_μB": 1, "moment_on_the_guest_μB": 0.16, "highest_filled_orbital": {"eV": 3.55, "percent_on_the_guest": 20}, "lowest_empty_orbital": {"eV": 4.9, "percent_on_the_guest": 20}}}}, "DD-RSH-CAM": {"moments_and_shares": "Hirshfeld's and Voronoi's, in our DFT code", "by_charge": {"+1": {"is_settled": false, "nearest_atoms_Å": {"N": [2.33, 2.6, 2.6, 2.6, 2.69, 2.69, 2.69], "Si": [2.86, 2.86, 2.86]}, "largest_move_of_a_host_atom_Å": 0.06, "the_cell's_moment_μB": 0, "highest_filled_orbital": {"eV": -0.14, "percent_on_the_guest": 1}, "lowest_empty_orbital": {"eV": 6.92, "percent_on_the_guest": 29}}, "0": {"is_settled": false, "nearest_atoms_Å": {"N": [2.41, 2.75, 2.75, 2.75, 2.75, 2.76, 2.76], "Si": [2.82, 2.82, 2.82]}, "largest_move_of_a_host_atom_Å": 0.11, "the_cell's_moment_μB": 1, "moment_on_the_guest_μB": 0.37, "highest_filled_orbital": {"eV": 4.9, "percent_on_the_guest": 39}, "lowest_empty_orbital": {"eV": 6.8, "percent_on_the_guest": 31}}, "-1": {"is_settled": false, "nearest_atoms_Å": {"N": [2.51, 2.69, 2.7, 2.75, 2.79, 2.98, 2.98, 3.06], "Si": [2.53, 2.81, 2.85, 3.09]}, "largest_move_of_a_host_atom_Å": 0.37, "the_cell's_moment_μB": 0, "highest_filled_orbital": {"eV": 4.11, "percent_on_the_guest": 31}, "lowest_empty_orbital": {"eV": 7.33, "percent_on_the_guest": 8}}, "-4": {"is_settled": false, "nearest_atoms_Å": {"N": [2.45, 2.66, 2.71, 2.72, 2.81, 2.87, 3.05], "Si": [2.59, 2.87, 2.96, 3.02, 3.02]}, "largest_move_of_a_host_atom_Å": 1.62, "the_cell's_moment_μB": 1, "moment_on_the_guest_μB": 0.17, "highest_filled_orbital": {"eV": 3.88, "percent_on_the_guest": 20}, "lowest_empty_orbital": {"eV": 6.05, "percent_on_the_guest": 20}}, "-5": {"is_settled": false, "nearest_atoms_Å": {"N": [2.48, 2.75, 2.77, 2.78, 2.83, 2.9, 3.05], "Si": [2.59, 2.84, 2.85, 2.95, 3.06]}, "largest_move_of_a_host_atom_Å": 1.64, "the_cell's_moment_μB": 0, "highest_filled_orbital": {"eV": 3.99, "percent_on_the_guest": 22}, "lowest_empty_orbital": {"eV": 7.12, "percent_on_the_guest": 16}}}}}, "structure": {"host": {"relaxed_in": "r²SCAN", "relaxed_by": "our DFT code", "cell": {"a": 7.753, "c": 5.62}, "sites": [["Si", "6c", 0.082, 0.5124, 0], ["Si", "6c", 0.0863, 0.8328, 0.2922], ["N", "2a", 0, 0, 0.2929], ["N", "2b", "1/3", "2/3", 0.9444], ["N", "6c", 0.0034, 0.6852, 0.0387], ["N", "6c", 0.0456, 0.3902, 0.2727]], "starting_structure": "a calculated one from the Materials Project"}, "defect_in_r²SCAN": {"supercell_vectors_Å": [[3.876, -6.714, 5.62], [-7.753, 0.0, 5.62], [-3.876, -6.714, -5.62]], "the_16_nearest_atoms_from_the_guest_by_charge_Å": {"+1, not settled": [["N", 0.0, 0.0, 2.31], ["N", 2.17, -0.07, -1.42], ["N", -1.15, -1.84, -1.42], ["N", -1.02, 1.92, -1.42], ["N", 1.26, -2.36, 0.05], ["N", 1.42, 2.27, 0.05], ["N", -2.68, 0.09, 0.05], ["Si", 2.57, -1.22, -0.16], ["Si", -0.23, 2.83, -0.16], ["Si", -2.34, -1.61, -0.16], ["N", 2.73, -0.39, 1.38], ["N", -1.7, -2.17, 1.38], ["N", -1.02, 2.56, 1.38], ["Si", 0.32, -2.79, -1.34], ["Si", -2.58, 1.12, -1.34], ["Si", 2.26, 1.68, -1.34]], "0, not settled": [["N", 0.0, 0.0, 2.41], ["N", -2.73, 0.11, 0.0], ["N", 1.46, 2.31, 0.0], ["N", 1.28, -2.42, 0.0], ["N", 2.3, -0.07, -1.51], ["N", -1.09, 2.03, -1.51], ["N", -1.21, -1.96, -1.51], ["Si", 2.52, -1.2, -0.19], ["Si", -2.3, -1.58, -0.19], ["Si", -0.22, 2.78, -0.19], ["N", 2.73, -0.39, 1.36], ["N", -1.7, -2.17, 1.36], ["N", -1.03, 2.56, 1.36], ["Si", -2.59, 1.13, -1.37], ["Si", 0.31, -2.81, -1.37], ["Si", 2.27, 1.67, -1.37]], "-1, not settled": [["Si", -0.22, -2.5, -0.14], ["N", -0.03, 0.05, 2.53], ["N", 1.22, 2.44, 0.06], ["N", -1.23, 1.98, -1.43], ["N", 2.34, 0.12, -1.48], ["N", -2.79, -0.06, 0.03], ["Si", 2.5, 1.24, -0.14], ["Si", -2.35, 1.62, -0.14], ["N", 1.58, -2.44, 0.04], ["N", -1.27, -2.12, -1.57], ["Si", 2.25, -1.62, -1.3], ["N", 2.7, 0.44, 1.41], ["N", -1.06, -2.51, 1.45], ["N", -1.73, 2.2, 1.4], ["Si", 0.28, 2.86, -1.32], ["Si", -2.65, -1.11, -1.35]], "-4, not settled": [["N", 0.15, -0.21, 2.46], ["Si", -0.18, 2.53, -0.17], ["N", -2.65, -0.15, 0.09], ["N", -1.06, -2.15, -1.33], ["N", 2.38, -0.3, -1.35], ["N", 1.69, 2.22, 0.12], ["Si", -2.23, -1.81, -0.07], ["Si", -2.34, 1.05, -1.32], ["N", 1.38, -2.56, 0.15], ["Si", -0.29, 1.53, -2.55], ["Si", 2.7, -1.44, -0.08], ["Si", 2.39, 1.48, -1.25], ["N", -0.72, 2.5, 1.64], ["N", 0.07, -0.2, -3.11], ["Si", -0.04, 1.52, 2.79], ["N", -1.94, 2.51, -0.38]]}}}, "notes": {"on all the methods": ["Charges from +3 to −5 were calculated, in a supercell of 84 atoms whose images lie 9.6 Å apart. There, at one mean-value k-point, away from Γ, VASP relaxed 97 defect structures with PBEsol, and then, with r²SCAN, the best at each charge that the defect held. A relaxation stops, often at its first step in the second functional, once it is predicted to gain under 4 meV more in the first or 8 meV in the second (16 after its first step), and that gain is counted. One that runs out of steps may have up to 50 meV left. The size correction (after Kumagai and Oba) uses a static permittivity of 7.6 to 7.8 by axis. Of the structures in PBEsol, 44 began from random places, at charges of +1, 0, −1, −2 and −3. Where PBEsol left other forms near the best there, the lowest few were relaxed in r²SCAN too. Last, two in PBEsol began from the best structure of a nearby charge. That stage, with its finds carried to nearby charges, lowered the first supercell's own state by 0.20 eV at −2, 0.28 eV at −3, 1.72 eV at −4 and 2.08 eV at −5. Since the first supercell's size can decide between close structures, one more of them, at a charge of −3, was relaxed in r²SCAN in a larger one too. No clearly lower state came of that.", "Only its likeliest places and some random ones were calculated, so a lower one may have been missed.", "A guest that takes a host atom's site, and leaves that atom between the others, can count as this defect too, but the search often misses such forms. The values aren't compared with those of the two as separate defects, which may cost less.", "Only the nearest neighbours are listed, so longer bonds may be left out.", "Every value leaves out spin–orbit coupling, which in r²SCAN hardly changes the host's gap.", "The host was relaxed with its symmetry kept. On a coarser k-mesh that both codes took, VASP's gap with the supercell's PAW files differs from our DFT code's in HSE06 by +0.006 eV (+0.1%), and in DD-RSH-CAM by +0.043 eV (+0.6%). The conduction-band bottom is set by our DFT code's gap, so depths below it from VASP's cells would change by as much against VASP's own.", "DD-RSH-CAM's share of exact exchange comes from the electronic permittivity in r²SCAN, and wasn't made self-consistent. Fitted to the screening in the random-phase approximation on r²SCAN's bands, its inverse range is 1.46 Å⁻¹.", "The search can still miss a lower structure. In 91 settled defects of a random sample, twelve further random starting structures at each charge that they held lowered the least energy at some Fermi level by over 0.1 eV in 11, in r²SCAN's first supercell. The median of those falls was 0.4 eV (17% of the gap), and the largest 1.9 eV. Counting unstable charges too, 27 of 424 states fell by over 0.1 eV. This record's values include no such further random structures.", "At a charge of −2 and −3, the stage with random starts replaced the search's earlier state, for a gain of under 0.5 eV. That earlier state may not have gone on to any larger supercell or hybrid, where it could be the lower. ", "To scale any error here, 0.1 eV is 1.6% of this crystal's gap in HSE06. The tests and other runs of ours that the methods' notes cite mostly used earlier builds of the programs."], "on r²SCAN": ["Aligned by the mean electrostatic potential, HSE06's valence-band top lies 0.71 eV below r²SCAN's, and its conduction-band bottom 0.09 eV above r²SCAN's, whose gap is 5.33 eV with the supercell's settings. Unless it is said below, a deep level stays put while those edges move, so its depth changes by that edge's shift.", "With r²SCAN, VASP also relaxed the states that are stable or nearly so in a larger supercell, of 168 atoms whose images lie 13.4 Å apart, and corrected them likewise. That changed their energies by −0.01 eV at +1, 0.00 eV at 0, +0.04 eV at −1, +0.14 eV at −2, +0.21 eV at −3, +0.33 eV at −4 and +0.51 eV at −5. The results include those changes, while the structures and the relaxation that follows a capture are the first cell's. Any other charge takes the change of the nearest one that was repeated. Counting from the valence-band top, the first cell alone gave (+1/0) at 4.88 eV; (0/−1) at 4.98 eV; (−1/−4) at 5.67 eV; (−4/−5) at 6.07 eV. Not all of that is settled.", "At a charge of +1, it has 7 N at 2.31 to 2.68 Å. At a charge of 0, with one unpaired electron and 53% of the atoms' spin on one Ag, it has 7 N at 2.41 to 2.75 Å and 3 Si at 2.80 Å. At a charge of −1, it has 4 Si at 2.51 to 3.06 Å and 7 N at 2.53 to 2.93 Å. At a charge of −4, with one unpaired electron and 45% of the atoms' spin on one Ag and two Si, it has 6 N at 2.48 to 2.91 Å and 4 Si at 2.54 to 2.99 Å, and one N atom has moved 1.6 Å off its site.", "At a charge of −3 it or the atoms near it can rearrange, but the best such structure that was found misses being stable by 0.23 eV where it comes nearest: it has 2 Si at 2.48 to 2.82 Å and 6 N at 2.53 to 2.89 Å, and one N atom has moved 1.3 Å away from it.", "At a charge of 0 the defect can capture a hole from the valence-band top, which frees 4.89 eV. The atoms then move, by 1.4 amu^½ Å in mass-weighted distance, and give 0.86 eV to phonons, so the emission peaks at 4.03 eV. Of that relaxation, 0.25 eV is the correction for the cell's size, mostly for the ions' polarisation beyond it. The motion and its forces are only those within the cell. By the forces that set off that motion, the phonons' mean energy is 75 meV, and so the Huang–Rhys factor is 12. That makes the band 0.60 eV wide at half its height in the cold, and 0.63 eV at 300 K. The two states' parabolas cross 4.7 eV up, which is the classical barrier to capture without light. Any error in HSE06's gap passes into these energies. Stiff modes rule the phonons' mean energy, so the Huang–Rhys factor is a lower bound. This isn't the light of a transition within Ag's own d or f shells, which wasn't calculated. The hole is taken from its band's edge, though by this method it first traps itself in this crystal, by perhaps 0.29 eV, which would lower the zero-phonon line by as much. In our tests of an earlier version of this method in GaN, emission peaks were 0.15 to 0.9 eV too low, or 4 to 26% of its gap.", "Where Ag has a partly filled d or f shell, its levels are less sure, since r²SCAN misplaces such a shell.", "The closed shell at a charge of −3 came out unstable beside a stable open one, from whose structure it may not have been started. So a lower form or spin of it may have been missed, and its energy and levels aren't settled.", "These numbers aren't settled, and are only for information. The charges that came out stable are +1, 0, −1 and −4. With the Fermi level at the valence-band top, the formation energy came out at 21.18 eV at a charge of −3. Counted from the valence-band top, the runs put the level (−1/−4) at 5.77 eV.", "With the Fermi level less than 0.48 eV above the valence-band top its energy is below zero, so it would form until it had pushed the Fermi level back.", "The size correction reaches 3.5 eV in the first supercell, so the energy at a charge of −4 and −5 is less sure. The charge 0 is stable by only 0.06 eV, which is within this method's error, so it may not be stable at all. HSE06 often makes so wide a gap too narrow, by a few tenths of an eV or, in the widest, by over 2 eV, so levels may lie further from one edge or both than is given, and one just inside the true gap may be missed. The edges' error also passes into the formation energies of charged states, and of those with a shallow or localised carrier.", "The chemical potentials rest on energies at 0 K in r²SCAN, by our DFT code, of the elements, the host and any competing phases, each relaxed within its symmetry and searched for lower magnetic states in small cells. Those phases were picked from lists of known and predicted crystals by earlier calculations and learned potentials' estimates, so one may have been missed. Unmeasured cells that seem to be only the host with a little of the guest weren't counted."], "on HSE06": ["Our DFT code then relaxed the perfect cell and eight of the defect's structures in HSE06, on the same lattice. The perfect cell's atoms moved by up to 0.01 Å, which gained 0.01 eV, and the defect's structures were given the same moves beforehand. The valence-band top and the gap of 6.13 eV are HSE06's by our DFT code for the crystal's own cell, whose atoms were relaxed likewise, but on a k-mesh and with its symmetry kept. That hardly changed the gap.", "The study in r²SCAN has these doubts. The closed shell at a charge of −3 came out unstable beside a stable open one, from whose structure it may not have been started. So a lower form or spin of it may have been missed, and its energy and levels aren't settled. The hybrid started only from its structures, so a level beside a charge of −3 isn't settled here either.", "At each structure's end our DFT code searched for a lower electronic state, with the net spin free. The atoms were held in that search, so it can miss a state that is lower only once they have moved. For the states that count it found none more than 0.03 eV lower.", "With r²SCAN, VASP also relaxed the states that are stable or nearly so in a larger supercell, of 168 atoms whose images lie 13.4 Å apart, and corrected them likewise. That changed their energies by −0.01 eV at +1, 0.00 eV at 0, +0.04 eV at −1, +0.14 eV at −2, +0.21 eV at −3, +0.33 eV at −4 and +0.51 eV at −5. HSE06 wasn't run in that cell, and its energies at those charges are given the same changes. Any other charge takes the change of the nearest one that was repeated.", "As the Fermi level rises through the gap, the defect's charge seems to go from +1 to 0, then −1, then −4. (+1/0) lies 4.89 eV above the valence-band top and 1.25 eV below the conduction-band bottom. (0/−1) lies 4.94 eV above the valence-band top and 1.19 eV below the conduction-band bottom. (−1/−4) isn't settled, and came out 5.63 eV above the valence-band top and 0.50 eV below the conduction-band bottom. It takes more than one electron at once (negative U), and there the charge −2 lies 0.26 eV higher and −3 lies 0.21 eV higher.", "Counting from the valence-band top, the study from r²SCAN's energies, in the same gap, has (+1/0) at 4.89 eV; (0/−1) at 5.01 eV; (−1/−4) at 5.77 eV. Not all of that study's levels are settled.", "At a charge of +1, it has 7 N at 2.32 to 2.68 Å. At a charge of 0, with one unpaired electron and 37% of the atoms' spin on one Ag, it has 7 N at 2.41 to 2.76 Å and 3 Si at 2.81 Å. At a charge of −1, it has 3 Si at 2.51 to 2.85 Å and 7 N at 2.52 to 2.97 Å. At a charge of −4, with one unpaired electron and 57% of the atoms' spin on three Si and one Ag, it has 6 N at 2.46 to 2.89 Å and 4 Si at 2.56 to 2.99 Å, and one N atom has moved 1.6 Å off its site.", "At a charge of −3 it can rearrange, but the best such structure that was found misses being stable by 0.21 eV where it comes nearest: it has 4 Si at 2.50 to 3.04 Å and 7 N at 2.51 to 3.05 Å, and one N atom has moved 1.3 Å away from it.", "The defect's own relaxation in HSE06 gained 0.00 eV at +1, 0.01 eV at 0, 0.02 eV at −1, 0.01 eV at −2, 0.02 eV at −3, 0.02 eV at −4 and 0.02 eV at −5.", "At a charge of 0 the defect can capture a hole from the valence-band top, which frees 4.89 eV. The atoms then move, by 1.4 amu^½ Å in mass-weighted distance, and give 0.84 eV to phonons, so the emission peaks at 4.04 eV. Of that relaxation, 0.26 eV is the correction for the cell's size, mostly for the ions' polarisation beyond it. The motion and its forces are only those within the cell. By the forces that set off that motion, the phonons' mean energy is 75 meV, and so the Huang–Rhys factor is 11. That makes the band 0.59 eV wide at half its height in the cold, and 0.63 eV at 300 K. The two states' parabolas cross 4.8 eV up, which is the classical barrier to capture without light. Any error in HSE06's gap passes into these energies. Stiff modes rule the phonons' mean energy, so the Huang–Rhys factor is a lower bound. This isn't the light of a transition within Ag's own d or f shells, which wasn't calculated. This hybrid's light, as it's calculated here, wasn't checked against measurement.", "Where Ag has a partly filled d or f shell, its levels are less sure, since its starting structures and spins come from semilocal functionals, and a hybrid too can misplace such a shell.", "The charge 0 is stable by only 0.03 eV, which is within this method's error, so it may not be stable at all. HSE06 often makes so wide a gap too narrow, by a few tenths of an eV or, in the widest, by over 2 eV, so levels may lie further from one edge or both than is given, and one just inside the true gap may be missed."], "on DD-RSH-CAM": ["Our DFT code then relaxed the perfect cell and eight of the defect's structures in DD-RSH-CAM, on the same lattice. The perfect cell's atoms moved by up to 0.02 Å, which gained 0.04 eV, and the defect's structures were given the same moves beforehand. The valence-band top and the gap of 7.26 eV are DD-RSH-CAM's by our DFT code for the crystal's own cell, whose atoms were relaxed likewise, but on a k-mesh and with its symmetry kept. That widened the gap by 0.02 eV. DD-RSH-CAM's share of exact exchange falls from 100% at short range to 25% at long range, which is the inverse of the crystal's electronic permittivity, and is half way between at 0.3 Å.", "The study in r²SCAN has these doubts. The closed shell at a charge of −3 came out unstable beside a stable open one, from whose structure it may not have been started. So a lower form or spin of it may have been missed, and its energy and levels aren't settled. The hybrid started only from its structures, so a level beside a charge of −3 isn't settled here either.", "At each structure's end our DFT code searched for a lower electronic state, with the net spin free. The atoms were held in that search, so it can miss a state that is lower only once they have moved. For the states that count it found none more than 0.03 eV lower.", "With r²SCAN, VASP also relaxed the states that are stable or nearly so in a larger supercell, of 168 atoms whose images lie 13.4 Å apart, and corrected them likewise. That changed their energies by −0.01 eV at +1, 0.00 eV at 0, +0.04 eV at −1, +0.14 eV at −2, +0.21 eV at −3, +0.33 eV at −4 and +0.51 eV at −5. DD-RSH-CAM wasn't run in that cell, and its energies at those charges are given the same changes. Any other charge takes the change of the nearest one that was repeated.", "As the Fermi level rises through the gap, the defect's charge seems to go from +1 to 0, then −1, then −4, then −5. (+1/0) lies 5.70 eV above the valence-band top and 1.56 eV below the conduction-band bottom. (0/−1) lies 5.77 eV above the valence-band top and 1.49 eV below the conduction-band bottom. (−1/−4) isn't settled, and came out 6.36 eV above the valence-band top and 0.90 eV below the conduction-band bottom. It takes more than one electron at once (negative U), and there the charge −2 lies 0.27 eV higher and −3 lies 0.22 eV higher. (−4/−5) lies 6.97 eV above the valence-band top and 0.29 eV below the conduction-band bottom.", "Counting from the valence-band top, the study from r²SCAN's energies, in HSE06's gap of 6.1 eV, has (+1/0) at 4.89 eV; (0/−1) at 5.01 eV; (−1/−4) at 5.77 eV. That puts (+1/0) 1.24 eV, (0/−1) 1.12 eV and (−1/−4) 0.37 eV below HSE06's conduction-band bottom. Not all of that study's levels are settled.", "At a charge of +1, it has 7 N at 2.33 to 2.69 Å. At a charge of 0, with one unpaired electron and 37% of the atoms' spin on one Ag, it has 7 N at 2.41 to 2.76 Å and 3 Si at 2.82 Å. At a charge of −1, it has 7 N at 2.51 to 2.98 Å and 3 Si at 2.53 to 2.85 Å. At a charge of −4, with one unpaired electron and 57% of the atoms' spin on three Si and one Ag, it has 6 N at 2.45 to 2.87 Å and 3 Si at 2.59 to 2.96 Å, and one N atom has moved 1.6 Å off its site. At a charge of −5, it has 6 N at 2.48 to 2.90 Å and 4 Si at 2.59 to 2.95 Å, and one N atom has moved 1.6 Å off its site.", "At a charge of −3 it can rearrange, but the best such structure that was found misses being stable by 0.22 eV where it comes nearest: it has 6 N at 2.50 to 2.90 Å and 3 Si at 2.52 to 3.00 Å, and one N atom has moved 1.2 Å away from it.", "The defect's own relaxation in DD-RSH-CAM gained 0.01 eV at +1, 0.01 eV at 0, 0.04 eV at −1, 0.03 eV at −2, 0.05 eV at −3, 0.04 eV at −4 and 0.04 eV at −5.", "At a charge of 0 the defect can capture a hole from the valence-band top, which frees 5.70 eV. The atoms then move, by 1.4 amu^½ Å in mass-weighted distance, and give 0.80 eV to phonons, so the emission peaks at 4.90 eV. Of that relaxation, 0.26 eV is the correction for the cell's size, mostly for the ions' polarisation beyond it. The motion and its forces are only those within the cell. By the forces that set off that motion, the phonons' mean energy is 76 meV, and so the Huang–Rhys factor is 10. That makes the band 0.58 eV wide at half its height in the cold, and 0.61 eV at 300 K. The two states' parabolas cross 7.5 eV up, which is the classical barrier to capture without light. Any error in DD-RSH-CAM's gap passes into these energies. Stiff modes rule the phonons' mean energy, so the Huang–Rhys factor is a lower bound. This isn't the light of a transition within Ag's own d or f shells, which wasn't calculated. This hybrid's light, as it's calculated here, wasn't checked against measurement.", "Where Ag has a partly filled d or f shell, its levels are less sure, since its starting structures and spins come from semilocal functionals, and a hybrid too can misplace such a shell. That near the conduction-band bottom, and at so high a charge, (−4/−5) may not lie in the gap at all, given the error of the correction for the cell's size. At a charge of −5 the correction for the cell's size is 5.0 eV. It takes the charge as a point, and hasn't been tested here at so high a charge, so what rests on that state is less sure than usual. The search stops at a charge of −5, though the defect may have room for more electrons. So a level may be missing where the Fermi level is high.", "The charge 0 is stable by only 0.03 eV, which is within this method's error, so it may not be stable at all. In the study in r²SCAN, the last electron at a charge of −5 is bound hardly more deeply, if at all, than one that traps itself in the perfect crystal, which gains 0.35 eV with its self-interaction avoided. So it may belong or pass to the host, and that charge may not be stable."]}, "run_times": ["HSE06 single point, with a search for lower states, in our DFT code, 2 runs (84 to 85 atoms): 144 to 182 s each on 8 vCPUs (AMD EPYC, Intel Xeon).", "HSE06 relaxation, with a search for lower states, in our DFT code, 9 runs (84 to 85 atoms): 106 to 1,036 s each on 8 vCPUs (AMD EPYC, Intel Xeon).", "HSE06 band edges of the host in our DFT code (28 atoms): 16 s on 16 vCPUs (AMD EPYC).", "HSE06 relaxation of the host's own cell in our DFT code (28 atoms): 45 s on 8 vCPUs (AMD EPYC).", "HSE06 band edges of the host in our DFT code (28 atoms): 135 s on 8 vCPUs (Intel Xeon).", "DD-RSH-CAM single point, with a search for lower states, in our DFT code, 2 runs (84 to 85 atoms): 217 to 237 s each on 8 vCPUs (AMD EPYC, Intel Xeon).", "DD-RSH-CAM relaxation, with a search for lower states, in our DFT code, 9 runs (84 to 85 atoms): 117 to 6,447 s each on 8 vCPUs (AMD EPYC, Intel Xeon).", "DD-RSH-CAM band edges of the host in our DFT code (28 atoms): 34 s on 16 vCPUs (AMD EPYC).", "DD-RSH-CAM relaxation of the host's own cell in our DFT code (28 atoms): 90 s on 8 vCPUs (AMD EPYC).", "DD-RSH-CAM band edges of the host in our DFT code (28 atoms): 92 s on 8 vCPUs (AMD EPYC).", "HSE06 single point of a reference in our DFT code (1 atoms): 20 s on 8 vCPUs (AMD EPYC).", "r²SCAN single point, with a search for lower states, in our DFT code, 5 runs (84 to 85 atoms): 33 to 245 s each on 8 vCPUs (AMD EPYC, Intel Xeon).", "r²SCAN single point of a reference in our DFT code (1 atoms): 7 s on 8 vCPUs (AMD EPYC).", "G₀W₀ of the host in our DFT code (28 atoms): 11 s on 16 vCPUs (AMD EPYC).", "G₀W₀ of a doped supercell in our DFT code, 3 runs (85 atoms): 68 to 142 s each on 16 vCPUs (AMD EPYC)."]}